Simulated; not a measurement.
{"formula": "BeO", "crystal": "BeO", "space_group": "P6_3mc", "property": "how much a point defect lowers the lattice thermal conductivity", "of": {"defect": "N on O's site", "site": "2b (0.3333, 0.6667, 0.3779)", "charge": 0, "unpaired_electrons": 1, "guest's_distance_from_that_site_in_r²SCAN_Å": 0.13, "masses_amu": {"N": 14.0, "O": 16.0}, "1e20_per_cm3_as_percent_of_the_atoms": 0.069}, "series": ["Defects on O's site in BeO, at a charge of 0, as scatterers of heat", "N on O's site in BeO, at each charge, as a scatterer of heat", "N on O's site in different crystals, at a charge of 0, as a scatterer of heat"], "method": {"programs": "VASP 6.6.1 for the forces, phono3py 4.13 for three-phonon scattering and the Boltzmann equation, FourPhonon 1.3 for four-phonon scattering, and our own scripts for the sum over the three lowest branches, isotope scattering (by Tamura's formula), relaxations, force constants and T-matrix", "steps": ["The defect's spin and starting structure were taken from a separate search of ours in VASP, among several structures. By that search's energies in r²SCAN, set against HSE06's band edges, this is its stable charge for Fermi levels from 1.43 to 2.84 eV above the valence-band top, in a gap of 9.56 eV.", "It was relaxed in r²SCAN in supercells of 72 and 192 sites, and from r²SCAN's structure in HSE06 and in PBEsol in 72, each at that method's own lattice constants, with its spin held. Since one k-point can distort a defect in the small supercell, r²SCAN relaxed it there with 3 symmetric ones, and the force that one alone then leaves was taken out of the other two methods' relaxations. Its distances and stretching constants are given for the large supercell in r²SCAN, and for the small one in the other two. ", "In each of those, force constants were calculated for the guest and its first neighbours, and for any far-moved or spin-bearing atoms and their neighbours, by moves of ±0.02 Å, with symmetry used for equivalent atoms. In r²SCAN's small supercell that was done for the nearest 18 atoms, out to about the second neighbours, and every method takes the outer ones' part from there. HSE06 and PBEsol take the change from the small supercell to the large one from r²SCAN. Further out, to about 7 Å, the change in the force constants comes from the defect's strain and the pure crystal's third-order constants.", "Each phonon's rate of scattering is the T-matrix's, which holds to all orders for one defect in an endless crystal (after Mingo and others, 2010). It's averaged over the defect's orientations, multiplied by the concentration, and added to the phonon's other rates. A rate that is given for a frequency is a weighted mean over the phonons within about 12% of it, each scaled to it as the fourth power (or within about 20% and as the square, for the pure crystal's). So near a sharp resonance it can be far from the rate at that very frequency. Mass and bonds interfere, so their separate parts don't add up to the whole. A resonance here is a frequency at which one scattering channel's phase shift rises through an odd multiple of π/2, where that channel scatters as strongly as it can. It may be sharp or very broad, and is counted only if the shift goes on by at least 0.1π before it falls back. The shifts are found with the crystal's spectrum smoothed over about 0.2% of its highest frequency, so a resonance that needs a sharper feature of that spectrum, such as a flat band's edge, isn't counted. In 200 tests on coarser grids of frequencies and wavevectors, 96% gave the same result within 3%. In the others the lowest resonance moved by up to 60%, or was found on only one grid.", "The pure crystal was relaxed in each method, at 0 K and with no thermal expansion. HSE06's was relaxed in r²SCAN with the hybrid's change in the forces and stress added, as found in a supercell of 72 atoms.", "Its harmonic force constants come from moving each atom by ±0.02 Å, in r²SCAN in a supercell of 192 atoms. HSE06's and PBEsol's are those, plus the method's own difference from r²SCAN in 72 atoms. Each supercell has one k-point, away from Γ, and a cutoff of 420 eV. The dipoles' long-range part has VASP's Born charges in PBEsol, and the electronic permittivity in r²SCAN from our DFT code. It's multiplied by 0.97 in HSE06 and 0.87 in PBEsol, as fitted to their distant force constants.", "Its third- and fourth-order constants were fitted to the forces in small, randomly shaken supercells, in r²SCAN and in PBEsol. HSE06 has no fit of its own. It takes r²SCAN's, with the third order multiplied by 1.06, the ratio of the two methods' cubic forces in one shaken supercell.", "The conductivity is the lattice's alone, with three-phonon, four-phonon and natural isotope scattering, and is a mean over directions unless one is named. Relaxation times were summed over a mesh of 10,625 wavevectors, except in the three lowest branches, which our own script summed over 6,000 distinct ones that crowd towards Γ. There the three- and four-phonon rates are interpolated, with the three-phonon ones near Γ calculated on meshes two and four times as fine. For longer waves than were calculated, both are taken to fall as the square of the frequency. What the full solution of the Boltzmann equation adds to the relaxation times' result was taken from a mesh of 2,025 wavevectors, and the tunnelling between branches was added."], "known_error": "This method missed our pass mark against measurements at 300 K. For 11 impurities that give few free carriers, r²SCAN's added thermal resistivity is typically off by a factor of 1.6, either way, where the mark was 1.5. The worst three are off by 2.5 to 3, and the conductivity itself typically by 22%. Of 21 pairs of their samples that differ clearly, 15 are in the right order. A twelfth impurity gave no result. No oxide is in that check. The change in the force constants is cut off beyond the nearest atoms, in every method alike. Against r²SCAN's own forces for a frozen sound wave, on ten dopants, that put the bonds' part of the scattering off by about 10% in the middle of the acoustic band, and by a typical factor of 1.5 (2.7 at worst) at the lowest frequencies tested, either way. Against published calculations of 12 defects, r²SCAN's added resistivity is within 40% for nine. For three shallow dopants it's about two to four times smaller than theirs, which we haven't explained."}, "results": {"r²SCAN": {"mean_conductivity_at_300_K_W_per_m_K": {"pure": 348, "1e17 per cm³": 348, "1e18 per cm³": 344, "1e19 per cm³": 317, "1e20 per cm³": 200, "1e21 per cm³": 65.1}, "defects_per_cm3_that_lower_it_by": {"a tenth": 1.2e+19, "half": 1.4e+20}, "with_1e20_defects_per_cm3": {"fall_at_300_K_percent": 42, "added_thermal_resistivity_at_300_K_m_K_per_kW": 2.1, "conductivity_at_300_K_with_part_of_the_scattering_W_per_m_K": {"the change of mass alone": 344, "the change of the bonds alone": 198}, "other_conductivities_W_per_m_K": {"across c, at 300 K": {"pure": 346, "with_defects": 203}, "along c, at 300 K": {"pure": 353, "with_defects": 194}, "at 200 K": {"pure": 692, "with_defects": 277}, "at 400 K": {"pure": 228, "with_defects": 156}, "at 600 K": {"pure": 131, "with_defects": 105}, "with boundaries that limit free paths to 20 nm, at 300 K": {"pure": 55.0, "with_defects": 46.7}, "with boundaries that limit free paths to 100 nm, at 300 K": {"pure": 155, "with_defects": 106}, "with boundaries that limit free paths to 1000 nm, at 300 K": {"pure": 291, "with_defects": 169}}, "below_which_half_of_the_heat_is_carried_by_relaxation_times_at_300_K": {"frequency_THz": {"pure": 11}, "free_path_nm": {"pure": 87}}, "mean_scattering_rates_of_phonons_at_300_K_per_ns": {"3 THz": {"by_the_defects": 3.6, "by_their_mass_alone": 0.0023, "by_their_bonds_alone": 3.6, "in_the_pure_crystal": 11}, "4 THz": {"by_the_defects": 14, "by_their_mass_alone": 0.0073, "by_their_bonds_alone": 14, "in_the_pure_crystal": 22}, "6 THz": {"by_the_defects": 96, "by_their_mass_alone": 0.039, "by_their_bonds_alone": 98, "in_the_pure_crystal": 56}, "8 THz": {"by_the_defects": 130, "by_their_mass_alone": 0.14, "by_their_bonds_alone": 140, "in_the_pure_crystal": 85}, "12 THz": {"by_the_defects": 65, "by_their_mass_alone": 1.2, "by_their_bonds_alone": 69, "in_the_pure_crystal": 73}, "16 THz": {"by_the_defects": 58, "by_their_mass_alone": 1.8, "by_their_bonds_alone": 57, "in_the_pure_crystal": 89}}}, "lowest_resonance": {"frequency_THz": 15}, "the_guest's_neighbours": [{"to": "3 Be", "distance_Å": 1.64, "stretching_constant_eV_per_Å2": 8.9}, {"to": "1 Be", "distance_Å": 1.92, "stretching_constant_eV_per_Å2": 0.4}], "O's_neighbours_in_the_pure_crystal": [{"to": "3 Be", "distance_Å": 1.64, "stretching_constant_eV_per_Å2": 5.0}, {"to": "1 Be", "distance_Å": 1.65, "stretching_constant_eV_per_Å2": 4.6}], "principal_stiffnesses_against_moving_that_atom_alone_eV_per_Å2": {"N": [15.3, 22.0, 22.0], "O in the pure crystal": [20.6, 20.6, 20.6]}}, "HSE06": {"mean_conductivity_at_300_K_W_per_m_K": {"pure": 377, "1e17 per cm³": 377, "1e18 per cm³": 373, "1e19 per cm³": 343, "1e20 per cm³": 217, "1e21 per cm³": 71.4}, "defects_per_cm3_that_lower_it_by": {"a tenth": 1.1e+19, "half": 1.4e+20}, "with_1e20_defects_per_cm3": {"fall_at_300_K_percent": 43, "added_thermal_resistivity_at_300_K_m_K_per_kW": 2.0, "conductivity_at_300_K_with_part_of_the_scattering_W_per_m_K": {"the change of mass alone": 372, "the change of the bonds alone": 214}, "other_conductivities_W_per_m_K": {"across c, at 300 K": {"pure": 374, "with_defects": 219}, "along c, at 300 K": {"pure": 385, "with_defects": 211}, "at 200 K": {"pure": 749, "with_defects": 300}, "at 400 K": {"pure": 249, "with_defects": 170}, "at 600 K": {"pure": 146, "with_defects": 116}, "with boundaries that limit free paths to 20 nm, at 300 K": {"pure": 56.8, "with_defects": 48.4}, "with boundaries that limit free paths to 100 nm, at 300 K": {"pure": 162, "with_defects": 112}, "with boundaries that limit free paths to 1000 nm, at 300 K": {"pure": 312, "with_defects": 180}}, "below_which_half_of_the_heat_is_carried_by_relaxation_times_at_300_K": {"frequency_THz": {"pure": 11}, "free_path_nm": {"pure": 92}}, "mean_scattering_rates_of_phonons_at_300_K_per_ns": {"3 THz": {"by_the_defects": 3.3, "by_their_mass_alone": 0.0022, "by_their_bonds_alone": 3.3, "in_the_pure_crystal": 12}, "4 THz": {"by_the_defects": 12, "by_their_mass_alone": 0.0071, "by_their_bonds_alone": 13, "in_the_pure_crystal": 22}, "6 THz": {"by_the_defects": 88, "by_their_mass_alone": 0.038, "by_their_bonds_alone": 91, "in_the_pure_crystal": 51}, "8 THz": {"by_the_defects": 130, "by_their_mass_alone": 0.13, "by_their_bonds_alone": 140, "in_the_pure_crystal": 75}, "12 THz": {"by_the_defects": 65, "by_their_mass_alone": 1.2, "by_their_bonds_alone": 69, "in_the_pure_crystal": 73}, "16 THz": {"by_the_defects": 58, "by_their_mass_alone": 1.8, "by_their_bonds_alone": 58, "in_the_pure_crystal": 85}}}, "lowest_resonance": {"frequency_THz": 16}, "the_guest's_neighbours": [{"to": "3 Be", "distance_Å": 1.64, "stretching_constant_eV_per_Å2": 9.5}, {"to": "1 Be", "distance_Å": 1.92, "stretching_constant_eV_per_Å2": 0.4}], "O's_neighbours_in_the_pure_crystal": [{"to": "3 Be", "distance_Å": 1.64, "stretching_constant_eV_per_Å2": 5.5}, {"to": "1 Be", "distance_Å": 1.65, "stretching_constant_eV_per_Å2": 5.1}], "principal_stiffnesses_against_moving_that_atom_alone_eV_per_Å2": {"N": [15.6, 22.4, 22.4], "O in the pure crystal": [21.4, 21.4, 21.4]}}, "PBEsol": {"mean_conductivity_at_300_K_W_per_m_K": {"pure": 366, "1e17 per cm³": 366, "1e18 per cm³": 359, "1e19 per cm³": 317, "1e20 per cm³": 185, "1e21 per cm³": 52.7}, "defects_per_cm3_that_lower_it_by": {"a tenth": 6.7e+18, "half": 1e+20}, "with_1e20_defects_per_cm3": {"fall_at_300_K_percent": 49, "added_thermal_resistivity_at_300_K_m_K_per_kW": 2.7, "conductivity_at_300_K_with_part_of_the_scattering_W_per_m_K": {"the change of mass alone": 362, "the change of the bonds alone": 183}, "other_conductivities_W_per_m_K": {"across c, at 300 K": {"pure": 362, "with_defects": 187}, "along c, at 300 K": {"pure": 376, "with_defects": 182}, "at 200 K": {"pure": 738, "with_defects": 236}, "at 400 K": {"pure": 241, "with_defects": 149}, "at 600 K": {"pure": 140, "with_defects": 103}, "with boundaries that limit free paths to 20 nm, at 300 K": {"pure": 55.7, "with_defects": 46.5}, "with boundaries that limit free paths to 100 nm, at 300 K": {"pure": 158, "with_defects": 104}, "with boundaries that limit free paths to 1000 nm, at 300 K": {"pure": 301, "with_defects": 157}}, "below_which_half_of_the_heat_is_carried_by_relaxation_times_at_300_K": {"frequency_THz": {"pure": 10}, "free_path_nm": {"pure": 91}}, "mean_scattering_rates_of_phonons_at_300_K_per_ns": {"3 THz": {"by_the_defects": 26, "by_their_mass_alone": 0.0025, "by_their_bonds_alone": 26, "in_the_pure_crystal": 12}, "4 THz": {"by_the_defects": 140, "by_their_mass_alone": 0.0081, "by_their_bonds_alone": 140, "in_the_pure_crystal": 22}, "6 THz": {"by_the_defects": 250, "by_their_mass_alone": 0.043, "by_their_bonds_alone": 250, "in_the_pure_crystal": 49}, "8 THz": {"by_the_defects": 110, "by_their_mass_alone": 0.16, "by_their_bonds_alone": 100, "in_the_pure_crystal": 70}, "12 THz": {"by_the_defects": 60, "by_their_mass_alone": 1.3, "by_their_bonds_alone": 64, "in_the_pure_crystal": 74}, "16 THz": {"by_the_defects": 69, "by_their_mass_alone": 1.8, "by_their_bonds_alone": 71, "in_the_pure_crystal": 94}}}, "lowest_resonance": {"frequency_THz": 5.5}, "the_guest's_neighbours": [{"to": "3 Be", "distance_Å": 1.64, "stretching_constant_eV_per_Å2": 9.2}, {"to": "1 Be", "distance_Å": 1.87, "stretching_constant_eV_per_Å2": 1.0}], "O's_neighbours_in_the_pure_crystal": [{"to": "3 Be", "distance_Å": 1.65, "stretching_constant_eV_per_Å2": 5.6}, {"to": "1 Be", "distance_Å": 1.65, "stretching_constant_eV_per_Å2": 5.1}], "principal_stiffnesses_against_moving_that_atom_alone_eV_per_Å2": {"N": [14.5, 20.8, 20.8], "O in the pure crystal": [20.1, 20.1, 20.2]}}}, "agreement": "At 300 K, 1e20 of these defects per cm³ lower the mean conductivity by 42% in r²SCAN, 43% in HSE06 and 49% in PBEsol. So the methods roughly agree on the added resistivity, whose largest value is 1.36 times the smallest. Beside that of the O that it replaces, the guest's mean stiffness is 4% lower in r²SCAN, 6% lower in HSE06 and 7% lower in PBEsol. In every method the change of the bonds alone scatters more than that of mass. The lowest resonance is at 15 THz in r²SCAN, 16 THz in HSE06 and 5.5 THz in PBEsol.", "structure": {"host": {"cell_in_Å": {"r²SCAN": {"a": 2.693, "c": 4.374}, "HSE06": {"a": 2.684, "c": 4.36}, "PBEsol": {"a": 2.694, "c": 4.376}}, "sites_in_r²SCAN": [["Be", "2b", 0.3333, 0.6667, 0.0001], ["O", "2b", 0.3333, 0.6667, 0.3779]], "starting_structure": "a measured one from the Crystallography Open Database"}, "the_guest's_place_in_r²SCAN_as_fractions_of_the_cell": [0.333, 0.667, 0.408], "nearby_atoms_in_r²SCAN_in_Å_from_the_guest_with_x_along_a_and_y_in_the_plane_of_a_and_b": [["N", 0.0, 0.0, 0.0], ["Be", 1.38, -0.8, 0.39], ["Be", 0.0, 1.6, 0.39], ["Be", -1.38, -0.8, 0.4], ["Be", 0.0, 0.0, -1.92], ["Be", 0.0, 0.0, 2.58], ["O", 1.36, -0.78, 2.07], ["O", 0.0, 1.57, 2.07], ["O", -1.36, -0.78, 2.07], ["O", -1.36, 2.36, -0.13], ["O", 1.36, -2.36, -0.13], ["O", 2.72, 0.0, -0.13], ["O", 1.36, 2.36, -0.13], ["O", -2.72, 0.0, -0.13], ["O", -1.36, -2.36, -0.13], ["O", 1.35, -0.78, -2.31], ["O", 0.0, 1.55, -2.31], ["O", -1.34, -0.78, -2.31]]}, "notes": {"on all the methods": ["These values are for this defect alone, spread at random, with no clusters or precipitates. The higher concentrations may be far more than the crystal can dissolve.", "Scattering by the defect's spin, or by its hopping between equivalent distortions, is left out.", "Spin–orbit coupling is left out.", "In r²SCAN, the added resistivity at 1e20 per cm³ changes by 0.91% without the finest mesh of wavevectors, by relaxation times, and by 6.7% if the second neighbours' own force constants come from the strain alone.", "The pure crystal's own force constants and scattering rates were calculated once beforehand, in 112 core-hours, which the runs below leave out."]}, "run_times": ["r²SCAN relaxation in VASP, 2 runs (72 to 192 atoms): 571 to 696 s each on 32 vCPUs (AMD EPYC, Intel Xeon).", "r²SCAN relaxation in VASP (72 atoms): 57 s on 16 vCPUs (AMD EPYC).", "r²SCAN force constants in VASP (72 atoms): 1,607 s on 16 vCPUs (AMD EPYC).", "the change in the force constants, and the supercell's stability, 4 runs: 1 to 2 s each on 4 vCPUs (AMD EPYC, Intel Xeon).", "r²SCAN force constants in VASP, 3 runs (192 atoms): 1,215 to 2,334 s each on 32 vCPUs (AMD EPYC, Intel Xeon).", "the T-matrix, and the Boltzmann equation in phono3py, 3 runs: 219 to 269 s each on 16 vCPUs (AMD EPYC, Intel Xeon).", "the scattering's phase shifts, for any resonances, 3 runs: 88 to 93 s each on 16 vCPUs (AMD EPYC).", "HSE06 relaxation in VASP (72 atoms): 344 s on 16 vCPUs (AMD EPYC).", "HSE06 single point, with the orbitals' phases, in VASP (72 atoms): 120 s on 16 vCPUs (Intel Xeon).", "HSE06 force constants in VASP (72 atoms): 2,452 s on 16 vCPUs (Intel Xeon).", "PBEsol relaxation in VASP (72 atoms): 129 s on 16 vCPUs (AMD EPYC).", "PBEsol force constants in VASP (72 atoms): 414 s on 16 vCPUs (Intel Xeon)."]}